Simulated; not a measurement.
{"formula": "MgV2O4", "space_group": "Pbcm", "property": "magnetic ordering temperature, exchange couplings and magnons", "method": {"name": "r²SCAN linear response, with a classical Monte Carlo", "program": "The DFT code and UppASD 6.0.2"}, "notes": ["The spins are turned slightly, with all the electrons free to relax, and the energy is mapped on E = −Σ J e·e over pairs of unit vectors, so a positive J favours parallel spins.", "The magnons are from linear spin-wave theory without anisotropy.", "The response leaves out the U with which the crystal was relaxed.", "The Curie–Weiss temperature is much rougher than an ordering temperature, and can have the wrong sign where couplings compete.", "A coupling's neighbours are the number of such pairs that an atom of its first site has, on average.", "With the same couplings, quantum spins S would have mean-field and Curie–Weiss temperatures (S + 1)/S times as large as these classical ones.", "The remaining notes are on the crystal's structure and ground state.", "In our tests on oxides, the gap in r²SCAN with a U missed measured ones by 0.5 eV on average, and was about as often too wide as too narrow.", "r²SCAN+U can choose the wrong magnetic order, or give one to a crystal that really has none."], "values": {"neel_temperature_K": 301, "mean_field_temperature_K": 534, "curie_weiss_temperature_K": -304, "model_keeps_the_order": true, "magnon_bandwidth_meV": 174, "fastest_magnon_speed_km_per_s": 50, "slowest_magnon_speed_km_per_s": 17, "mean_spins_with_what_they_induce_μB": {"V": 1.84}, "chief_couplings": [{"pair": "V–V", "distance_Å": 2.88, "neighbours": 2, "spins": "opposed", "J_meV": -39.6}, {"pair": "V–V", "distance_Å": 2.88, "neighbours": 1, "spins": "opposed", "J_meV": -23.4}, {"pair": "V–V", "distance_Å": 3.03, "neighbours": 1, "spins": "opposed", "J_meV": -6.7}, {"pair": "V–V", "distance_Å": 3.1, "neighbours": 1, "spins": "parallel", "J_meV": -0.48}, {"pair": "V–V", "distance_Å": 3.45, "neighbours": 1, "spins": "parallel", "J_meV": 14.4}, {"pair": "V–V", "distance_Å": 4.08, "neighbours": 2, "spins": "parallel", "J_meV": 7.1}]}, "measured": ["Measured on MgV2O4 (spinel, Fd-3m): Curie-Weiss temperature -750 K.", "Measured on MgV2O4 (spinel, Fd-3m): Curie-Weiss temperature -750 K (approximate value).", "Measured on MgV2O4 (Fd-3m): Néel temperature 45 K."], "structure": {"cell": {"a": 2.876, "b": 9.657, "c": 9.734}, "sites": [["Mg", "4d", 0.2236, 0.1338, 0.25], ["V", "8e", 0.2625, 0.6194, 0.5726], ["O", "4c", 0.2135, 0.25, 0], ["O", "4d", 0.2827, 0.7865, 0.25], ["O", "8e", 0.2614, 0.5238, 0.1147]], "relaxed_in": "r²SCAN+U (U = 1 eV on V)", "starting_structure": "a calculated one from the Materials Project"}, "ground_state": {"method": "r²SCAN+U", "program": "dft", "energy_above_hull_meV_per_atom": 62, "magnetic_order": "antiferromagnetic"}, "notes_on_the_results": {"notes": ["In this calculation it is an insulator.", "All of one atom's couplings add up to: V +138 meV. In such a sum each counts as positive where it favours this order. The model fades them out between 7 and 14 Å, and each sum is of the faded ones, though the chief couplings are given whole. In the model, parallel spins lie 108 meV per spin above this order, with the structure held.", "In the model this order is stable against every small turn, so no spiral, canting or other order lies lower.", "The response is on a k-mesh of 54 points, with a smearing of 0.05 eV.", "The remaining notes are on the crystal's structure and ground state.", "The crystal lies 62 meV per atom above another structure of this formula, one from the Materials Project in space group I4_1/a."]}, "run_times": {"this_property": ["r²SCAN single point (56 atoms, 45 k-points, spin-polarised, light settings): 46 s on 16 vCPUs (Intel Xeon).", "r²SCAN single point with exchange couplings (56 atoms, 54 k-points, spin-polarised): 13 min on 16 vCPUs (Intel Xeon).", "UppASD, classical Heisenberg Monte Carlo temperature scan with the model's ground state and spin waves (16 spins and 2,648 couplings per cell, supercells of some thousands of spins): 4.0 min on 2 vCPUs (AMD EPYC).", "Together these used 3.8 vCPU-hours."]}}